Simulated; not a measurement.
{"formula": "Sc3ZnGa3", "space_group": "C2/m", "property": "magnetic moments under pressure", "method": {"name": "r²SCAN, from cells of slightly less and more volume with the shape and atoms relaxed, at 0 K", "program": "dft", "known_error": "In our tests of r²SCAN on three strongly magnetic metals, the net moment's fall with pressure was within 12% of the measured one in two of them, but three times too small in YFe₂, and in 29 crystals whose d ln m/d ln V was 1 or more, another meta-GGA found no magnetic order in half, and typically differed by a factor of two in the rest."}, "caution": "The crystal's structure or ground state is in some doubt; see the notes after the results.", "structure": {"cell": {"a": 10.138, "b": 4.14, "c": 13.315, "beta": 109.53}, "sites": [["Sc", "4i", 0.0317, 0, 0.3791], ["Sc", "4i", 0.1012, 0, 0.9216], ["Sc", "4i", 0.2357, 0, 0.2206], ["Zn", "4i", 0.2589, 0, 0.6076], ["Ga", "4i", 0.3715, 0, 0.4506], ["Ga", "4i", 0.3842, 0, 0.9258], ["Ga", "4i", 0.4755, 0, 0.7689]], "relaxed_in": "r²SCAN", "starting_structure": "a calculated one from the Alexandria database"}, "values": {"log_moment_slope_with_log_volume": 0.54, "hydrostatic_bulk_modulus_GPa": 86.7}, "ground_state": {"method": "r²SCAN", "program": "dft", "energy_above_hull_meV_per_atom": 25, "magnetic_order": "ferromagnetic"}, "notes_on_the_results": {"notes": ["With 2% less and more volume (steps of 0.02 in ln V), and the shape and atoms relaxed, in the same magnetic order, the pressure changes by +1.81 and −1.66 GPa, which is a bulk modulus of 86.7 GPa. Each 1% of volume changes a by 0.33%, b by 0.32% and c by 0.37%, and the angles too.", "The integral of the spin density's size, which is 0.11 μB per atom, changes by −1.08% when squeezed and by +1.07% when stretched, so d ln m/d ln V is 0.54. The net moment changes by −0.006 and +0.006 μB per formula unit.", "The remaining notes are on the crystal's structure and ground state.", "DFT often gives a metal weak moments that the real one lacks, so this one's may not be real."]}, "run_times": {"this_property": ["r²SCAN relaxation in a fixed cell, 9 runs (14 atoms, 400 k-points, spin-polarised): from 69 s (3 steps) to 3.5 min (4 steps) on 16 vCPUs, summing to 16 min."]}}